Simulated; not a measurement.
{"formula": "TaPd9Zn2", "space_group": "P4/mmm", "property": "optical response and colour of a metal", "method": {"name": "r²SCAN", "program": "dft", "known_error": "In our tests on 21 metals, its reflectance near 633 nm missed the measured one by 4 percentage points in the median, but by 19 to 28 in copper, TiN and AuAl₂, and in an earlier test by 38 in VN."}, "notes": ["The spectrum is that of independent particles, without local fields or spin–orbit coupling. The free electrons' damping isn't calculated, but taken as 0.1 eV. The transitions between bands are smeared by 0.1 eV, and their lifetimes, which would smooth peaks and dips, are left out.", "A reflectance is a flat surface's at normal incidence, and the colour is that of its mirror reflection in daylight. They and ε are means over polarisations. The film is free-standing and has that mean ε, and the sunlight is AM1.5G. The sphere is far smaller than the wavelength, and a value for a range is a mean over photon energy.", "The lowest plasmon is taken as the first energy at which ε₁ rises through zero with an ε₂ under 2, or under 5 if that zero is sharp."], "values": {"unscreened_plasma_energy_of_free_electrons_eV": 3.92, "least_unscreened_plasma_energy_over_polarisations_eV": 2.82, "polarisation_of_plasmon_and_onset": "across c", "lowest_plasmon_eV": null, "interband_onset_eV": null, "reflectance_percent": {"450 nm": 61, "550 nm": 67, "633 nm": 64, "650 nm": 63}, "permittivity_at_633_nm": {"ε1": 1.3, "ε2": 42}, "interband_ε2": {"0.5 eV": 65, "0.75 eV": 42, "1 eV": 29, "1.25 eV": 26, "1.5 eV": 28, "2 eV": 41, "3 eV": 14, "5 eV": 5.9}, "colour_CIELAB": {"L*": 85, "a*": -3, "b*": 4, "C*": 5}, "sunlight_absorbed_by_an_opaque_piece_percent": 39, "daylight_through_a_10_nm_film_percent": 13, "width_of_hyperbolic_range_eV": 0.0, "absorption_of_a_small_sphere_in_water_um2_per_um3": {"400 to 700 nm": 12, "700 to 1350 nm": 4.1}, "mean_interband_ε2_from_800_to_2500_nm": 35}, "structure": {"cell": {"a": 3.908, "c": 11.622}, "sites": [["Ta", "1a", 0, 0, 0], ["Pd", "1c", 0.5, 0.5, 0], ["Pd", "2e", 0, 0.5, 0.5], ["Pd", "2h", 0.5, 0.5, 0.3313], ["Pd", "4i", 0, 0.5, 0.1648], ["Zn", "2g", 0, 0, 0.3406]], "relaxed_in": "r²SCAN", "starting_structure": "a calculated one from the Alexandria database"}, "ground_state": {"method": "r²SCAN", "program": "dft", "energy_above_hull_meV_per_atom": 36, "magnetic_order": "none"}, "notes_on_the_results": {"notes": ["The free electrons' plasma energy is 3.92 eV (4.4 across c and 2.8 along c). The plasmon is given for light polarised across c, where the crystal conducts best. That polarisation's ε₁ first rises through zero at 1.04 eV, but with an ε₂ of 26 that is too damped to count as a plasmon. That polarisation has no plasmon up to 24 eV.", "Up to 8 eV, the mean ε₂ of the transitions between bands has a local peak of 41 at 1.9 eV. For light polarised across c, the ε₂ of the transitions between bands is already over 1 at 0.3 eV, the lowest energy that is looked at, so no onset is given.", "At 633 nm, by axis, ε is 2.6 + 38i across c and −1.3 + 48i along c. Depending on the polarisation, it reflects 63% across c and 67% along c, a contrast of 4 points.", "The absorption of a small sphere of it in water has no strong, clear peak between 0.5 and 5 eV, but rises to 90 μm² per μm³ by 5 eV. The sphere's plasmon needs ε₁ near −3.5 and a small ε₂.", "From 0.33 eV to 0.56 eV, ε₁ is negative for one polarisation and positive for another, and that is the widest of several such stretches. But to count as hyperbolic it has to be larger in size than ε₂ in both, and no such range is 0.05 eV wide. Within that stretch it comes nearest at 0.40 eV, where ε is −77 + 92i across c and 10 + 99i along c."]}, "run_times": {"this_property": ["r²SCAN single point with independent-particle optics (12 atoms, 324 k-points, 162-point k-mesh for the optics, 206 bands, k·p interpolation between the k-points): 1.8 min on 4 vCPUs (AMD EPYC)."]}}